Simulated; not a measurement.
{"formula": "KPb2Cl6", "space_group": "P4_2/mnm", "property": "plasma frequency and Fermi velocity", "method": {"name": "r²SCAN+rVV10", "program": "The DFT code and BoltzTraP2 26.3.1", "known_error": "In our tests on 28 metals, its plasma frequencies missed the measured ones by 13% in the median and were mostly too high, most of all in the magnets Fe and FeSn, at 1.7 and 2.6 times the measured."}, "notes": ["BoltzTraP2 interpolated the bands from 105 irreducible k-points. The sums over the Fermi surface are at 300 K, without spin–orbit coupling. The plasma frequency is Drude's, unscreened. All electrons are taken to have one mean free path λ, which isn't calculated. Correlations that make electrons heavier are left out."], "caution": "The crystal's structure or ground state is in some doubt; see the notes after the results.", "values": {"plasma_frequency_eV": 1.58, "rms_fermi_velocity_1e5_m_per_s": 3.35, "resistivity_times_mean_free_path_1e-16_ohm_m2": 66.5, "lowest_plasma_frequency_eV": 0.54, "highest_plasma_frequency_eV": 1.9, "resistivity_times_mean_free_path_along_best_axis_1e-16_ohm_m2": 46.1, "resistivity_times_mean_free_path_along_worst_axis_1e-16_ohm_m2": 559}, "structure": {"cell": {"a": 6.724, "c": 12.976}, "sites": [["K", "2a", 0, 0, 0], ["Pb", "4e", 0, 0, 0.3317], ["Cl", "4f", 0.3175, 0.3175, 0], ["Cl", "8j", 0.2899, 0.2899, 0.3177]], "relaxed_in": "r²SCAN+rVV10", "starting_structure": "a calculated one from the Alexandria database"}, "ground_state": {"method": "r²SCAN+rVV10", "program": "dft", "energy_above_hull_meV_per_atom": 111, "magnetic_order": "none"}, "notes_on_the_results": {"notes": ["The plasma frequency is 1.90 eV in the ab plane and 0.54 along c, with a root mean square of 1.58. On their own k-mesh, these sums have 0.28 states per eV and atom at the Fermi level.", "The resistivity times λ is 46.1 × 10⁻¹⁶ Ω m² in the ab plane and 559 along c, with a harmonic mean of 66.5.", "The remaining notes are on the crystal's structure and ground state.", "In our runs, under 1% of the halogen-rich crystals that began from a measured structure were metals without moments. So the real crystal may distort, split its valences or take moments, and have a gap, though HSE06 seldom opened one in such a metal's own structure."]}, "run_times": {"this_property": ["r²SCAN+rVV10 single point with band energies, 5 runs (18 atoms, 72 k-points): from 9 s (bands at 24 k-points) to 66 s (bands at 320 k-points) on 16 vCPUs, summing to 2.8 min.", "BoltzTraP2, band interpolation and Boltzmann transport, 3 runs (18 atoms, 4 bands): from 2 s (24 irreducible k-points) to 2 s (105 irreducible k-points) on 4 vCPUs (AMD EPYC), summing to 6 s.", "Together these used 46 vCPU-minutes."]}}